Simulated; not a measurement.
{"formula": "Th3Sb4", "space_group": "I-43d", "property": "Mössbauer parameters", "of": {"nucleus": "121Sb"}, "method": {"name": "r²SCAN+rVV10", "program": "dft", "known_error": "In our tests its isomer shifts missed 16 measured ones by 0.5 mm/s on average, and its quadrupole couplings missed 83 measured ones of various elements, three of them Sb's, by 10% in the median."}, "notes": ["The parameters are for atoms at rest. Velocities are for the γ ray of 37.13 keV. The coupling is eQVzz, for the ground level's tabulated quadrupole moment Q of −543 mb (Stone, IAEA, INDC(NDS)-0833, 2021).", "The isomer shift is against InSb, from the density at the nucleus by a straight line that is fitted to the measured shifts of 16 sites. In our tests that line put InSb itself at +0.47 mm/s, and not at zero. How well it ranks similar crystals hasn't been tested.", "Spin–orbit coupling is left out, which can move the gradients at and beside Th and Sb. In our tests it moved some heavy elements' by next to nothing, and Bi's in Bi₂Se₃ by over half.", "The remaining notes are on the crystal's structure and ground state.", "The ground state's two gaps alone don't show whether spin–orbit coupling has inverted the bands.", "With spin–orbit coupling a gap in r²SCAN+rVV10 is usually too narrow, unless the bands are inverted, so it needn't be nearer the real one than the gap without."], "caution": "The crystal's structure or ground state is in some doubt; see the notes after the results.", "structure": {"cell": {"a": 9.423}, "sites": [["Th", "12a", 0.375, 0, 0.25], ["Sb", "16c", 0.0794, 0.0794, 0.0794]], "relaxed_in": "r²SCAN+rVV10", "starting_structure": "a measured one from the Crystallography Open Database"}, "values": {"sites": {"Sb": {"isomer_shift_mm_per_s": 0.9, "quadrupole_coupling_mm_per_s": 1.34, "Vzz_1e21_V_per_m2": -3.06, "asymmetry": 0, "Vzz_axis": "along ⟨111⟩"}}}, "ground_state": {"method": "r²SCAN+rVV10", "program": "dft", "energy_above_hull_meV_per_atom": 0, "magnetic_order": "none"}, "notes_on_the_results": {"notes": ["By Löwdin's projections, Sb's valence shell holds 1.53 s and 3.67 p electrons, of which the p orbital along the axis of Vzz holds 1.24 electrons, and the two across it 1.22 each on average. These counts move charge from anions to cations, so they compare only between sites with like neighbours, and to about 0.03 electron. In our tests an imbalance of under 0.2 electron followed the gradient poorly. In a few test crystals an s electron was worth about −19 mm/s of shift, and a p electron +1.", "The remaining notes are on the crystal's structure and ground state.", "In r²SCAN+rVV10, a gap as narrow as this crystal's is often half the real one, or less."]}, "run_times": {"this_property": ["r²SCAN+rVV10 single point with electric field gradients (14 atoms, 5×5×5 k-mesh): 30 s on 4 vCPUs (AMD EPYC).", "r²SCAN+rVV10 single point (14 atoms, 5×5×5 k-mesh): 40 s on 4 vCPUs (AMD EPYC).", "Together these used 4.7 vCPU-minutes."]}}